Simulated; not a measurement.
{"formula": "WCo7", "space_group": "P-6m2", "property": "surface energy and work function", "of": {"face": "(0 0 0 1)", "terminations": ["WCo3, with 4 Co at 2.02 Å beneath it as cut", "4 Co, with WCo3 at 2.02 Å beneath it as cut"]}, "method": {"name": "r²SCAN on a slab", "program": "dft", "known_error": "In our r²SCAN tests on four faces of Fe and Ni, work functions were 0.25 to 1.0 eV too low, and Fe's mean surface energy matched measurement; other magnets' are untested."}, "notes": ["The slab was started in the crystal's magnetic order, and no other was tried at the face.", "The surface stress is rough: in our test on one face of a metal, it went from 0.8 to 1.9 N/m with the mesh and the thickness.", "The moments are sizes, for each element's outermost atoms, however deep those lie. Each is within a sphere whose radius is about 0.4 of its atom's shortest bond, so a change in that bond at the face changes the value by that alone.", "The cut breaks 41.1 Co–Co (2.48 to 2.49 Å) and 13.7 W–Co (2.52 Å) bonds per nm², for the two new faces together.", "The slab's two sides differ, so its energy and stress are their means, and any pair of numbers is in the order of the terminations.", "The slab is bare and stoichiometric. A learned potential (PET-OMat) chose its cut and starting positions, from which r²SCAN relaxed it, with its middle held. A reconstruction may have been missed, and no other thickness was tried.", "The values leave out spin–orbit coupling.", "The remaining notes are on the crystal's structure and ground state.", "r²SCAN puts the magnetic metals Cr, Fe and Co too low in energy beside many of their compounds, so one that has been made can seem unstable, most of all where that element is among its competing phases.", "r²SCAN can give a metal moments that are too large, or that the real one lacks, and can choose the wrong order."], "structure": {"cell": {"a": 5.03, "c": 4.048}, "sites": [["W", "1a", 0, 0, 0], ["Co", "1d", "1/3", "2/3", 0.5], ["Co", "3j", 0.4991, 0.5009, 0], ["Co", "3k", 0.8277, 0.1723, 0.5]], "relaxed_in": "r²SCAN", "starting_structure": "an ordered model of a disordered alloy, made by putting other elements into a structure from the Materials Project or the Crystallography Open Database and relaxing it with the learned potential PET-OMat", "slab": {"atoms": 24, "thickness_A": 12.1, "surface_cell": {"a": 5.03, "b": 5.03, "gamma": 120.0}}}, "values": {"mean_surface_energy_J_per_m2": 2.35, "work_function_eV": [5.12, 4.88], "mean_tensile_surface_stress_averaged_over_directions_N_per_m": 3.1, "outer_atoms_move_out_from_slab_middle_A": [{"W": 0.0, "Co": -0.01}, {"Co": -0.02}], "moment_within_spheres_of_topmost_atoms_μB": [{"W": 0.56, "Co": 1.6}, {"W": 0.43, "Co": 1.83}], "their_moment_within_spheres_in_the_crystal_μB": [{"W": 0.49, "Co": 1.42}, {"W": 0.49, "Co": {"least": 1.33, "greatest": 2.03}}]}, "ground_state": {"method": "r²SCAN", "program": "dft", "energy_above_hull_meV_per_atom": 161, "magnetic_order": "ferromagnetic"}, "run_times": {"this_property": ["The learned potential PET-OMat, first guess at the structure, which DFT may not use (8 atoms): 9 s on 4 vCPUs (AMD EPYC).", "The learned potential PET-OMat, screening and relaxations of candidate slabs, 3 runs (at most 96 atoms): from 42 s (1 face) to 88 s (12 faces) on 16 vCPUs, summing to 3.1 min.", "r²SCAN relaxation in a fixed cell, 5 runs (spin-polarised, cell with vacuum): from 46 s (24 atoms, 64 k-points, 5 steps) to 3.9 min (32 atoms, 64 k-points, 6 steps) on 16 vCPUs (AMD EPYC), summing to 9.8 min.", "r²SCAN single point, 8 runs (spin-polarised): from 18 s (8 atoms, 2,057 k-points) to 3.5 min (32 atoms, 121 k-points, cell with vacuum) on 16 vCPUs (AMD EPYC), summing to 12 min.", "Together these used 6.7 vCPU-hours.", "These runs were for 5 cuts of its faces together."]}}